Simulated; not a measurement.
{"formula": "LiSr2AgO4", "space_group": "P4/mmm", "property": "band gap", "method": {"name": "HSE06, without phonons or spin–orbit coupling, but for the values that name the coupling", "program": "dft", "known_error": "In our one test on a compound with trivalent Cu, Ag or Au, the mixed-valent AgO, HSE06's gap was a few tenths of an eV narrower than the measured one, though it often overstates other metals' gaps between d levels."}, "structure": {"cell": {"a": 5.711, "c": 3.395}, "sites": [["Li", "1a", 0, 0, 0], ["Ag", "1c", 0.5, 0.5, 0], ["Sr", "2e", 0, 0.5, 0.5], ["O", "4j", 0.2514, 0.2514, 0]], "relaxed_in": "r²SCAN", "starting_structure": "a calculated one, made by putting other elements into a structure from the Materials Project or the Crystallography Open Database and relaxing it with the learned potential PET-OMat"}, "values": {"band_gap_eV": 2.21, "gap_type": "indirect", "valence_top_at": "Z", "conduction_bottom_at": "M", "least_direct_gap_eV": 2.32, "least_direct_gap_at": "M", "band_gap_with_spin_orbit_eV": 2.22}, "ground_state": {"method": "r²SCAN", "program": "dft", "energy_above_hull_meV_per_atom": 0, "band_gap_eV": 1.07, "magnetic_order": "none"}, "notes_on_the_results": {"notes": ["The gap with spin–orbit coupling is HSE06's, plus the 0.01 eV that the coupling adds to the gap in r²SCAN on this structure.", "In hindsight, the test on AgO probably shows no error of HSE06's."]}, "run_times": {"this_property": ["HSE06 single point (8 atoms, 128 k-points): 8 s on 16 vCPUs (Intel Xeon).", "r²SCAN+SOC single point with band energies (8 atoms, 80 k-points, with a search for the band edges over many further k-points): 13 s on 16 vCPUs (Intel Xeon).", "Together these used 5.6 vCPU-minutes.", "Of these, the runs added for a study of the band edges with spin–orbit coupling (methods run: r²SCAN+SOC) used 3.5 vCPU-minutes.", "A calculation may also rest on runs that weren't added for it."]}}